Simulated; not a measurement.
{"material": "amorphous Si₂Ta₂O₉ on SiGe₃", "family": "amorphous insulators on silicon, germanium and other cubic channels", "design": {"channel": "SiGe3", "host": "Ta", "guest": "Si", "share": 0.5, "nitrogen": 0}, "what": "one cell of amorphous Si₂Ta₂O₉", "formula": "Ta16O72Si16", "method": "Quenched from the melt with the learned potential PET-MAD, which also gave the vibrations, and relaxed with its cell in r²SCAN (our DFT code). The gap with vibrations is from one snapshot, so its difference from the gap at rest is noisy. A gap is at Γ. It passes over one filled level for every 20 anions, and up to as many empty ones that are spread over fewer than ten atoms. The optical permittivity is from r²SCAN in VASP.", "check_against_measurements": {"summary": "This method failed its check, against internal photoemission from one group on 12 channels and photoemission from seven groups on silicon. Between channels, a change in the insulator's conduction edge over the channel's valence edge was 0.68 eV off (root mean square), where 0.5 was allowed and predicting no change gives 0.70. A change of insulator was 0.69 eV off for electrons, against 0.64, and 0.87 for holes, against 0.92. Without silica, both were about twice as far off as predicting no change. Against internal photoemission, the conduction edges of insulators other than silica lay 0.5 eV too low on silicon, on average, and 0.5 eV too high on germanium. Barriers for holes were 0.7 eV too high on average, and Al₂O₃'s and HfO₂'s on silicon 0.9 to 2.3 eV too high. Nine of the alloy channels weren't compared, SiGe among them. The channel's gap, which the barrier for electrons subtracts, is unchecked, as are the density, the permittivity and the bonds.", "properties": {}}, "caveats": ["By our own rule, a cell is partly crystallised if its cations' strongest Bragg peak is over half a perfect crystal's. Glassy ones have 0.15 to 0.4 of it, and some lie between.", "The hybrid's gaps of these glasses can miss those of real films by about 2 eV either way. Silica's is 9.9 eV against a measured 8.9 (Afanas'ev and Stesmans, 2000)."], "quench_ps": 13.8, "partly_crystallised": false, "density_g_cm3": 4.215, "optical_permittivity_zz": 2.763, "gap_ev": {"r2scan": 4.291, "hse06": 5.408, "dielectric_dependent_pbe0": 7.269, "dielectric_dependent_pbe0_with_vibrations": 7.24}, "cations": {"Si": {"anions_around": 4.0, "median_bond_angstrom": 1.622}, "Ta": {"anions_around": 5.188, "median_bond_angstrom": 1.925}}, "largest_force_left_ev_angstrom": 0.05, "structure_from_learned_potential": {"lattice_angstrom": [[12.04, 0.0, 0.0], [0.0, 12.04, 0.0], [0.0, 0.0, 12.04]], "sites_fractional": [["Si", 0.3513, 0.0779, 0.3535], ["O", 0.907, 0.1221, 0.7153], ["O", 0.8243, 0.4119, 0.6436], ["Si", 0.8048, 0.291, 0.9966], ["O", 0.4008, 0.1969, 0.3182], ["O", 0.8734, 0.3687, 0.9029], ["O", 0.4007, 0.0508, 0.0519], ["O", 0.6473, 0.2662, 0.7525], ["O", 0.4851, 0.6591, 0.421], ["O", 0.0006, 0.7577, 0.9404], ["O", 0.2958, 0.022, 0.2429], ["O", 0.9716, 0.0743, 0.9242], ["O", 0.2371, 0.8039, 0.7664], ["O", 0.6045, 0.6834, 0.793], ["Ta", 0.8309, 0.0616, 0.8422], ["Si", 0.0188, 0.8477, 0.5025], ["O", 0.09, 0.2941, 0.9029], ["O", 0.1326, 0.8046, 0.5609], ["Si", 0.2972, 0.7649, 0.8791], ["Ta", 0.6226, 0.7068, 0.3556], ["O", 0.8666, 0.1958, 0.3147], ["Si", 0.5424, 0.8011, 0.1048], ["Ta", 0.1147, 0.127, 0.9531], ["O", 0.1055, 0.4651, 0.5001], ["O", 0.3507, 0.8758, 0.9409], ["O", 0.2104, 0.7076, 0.9654], ["O", 0.6438, 0.5517, 0.332], ["Ta", 0.1192, 0.725, 0.2729], ["O", 0.5201, 0.1145, 0.9016], ["O", 0.776, 0.7185, 0.3952], ["O", 0.0611, 0.5443, 0.9498], ["O", 0.601, 0.4131, 0.504], ["Ta", 0.2895, 0.9339, 0.1172], ["Si", 0.1532, 0.1764, 0.4406], ["O", 0.1834, 0.9999, 0.0176], ["O", 0.2681, 0.1994, 0.9541], ["O", 0.3955, 0.6786, 0.8526], ["O", 0.7435, 0.2372, 0.5187], ["Ta", 0.9942, 0.2406, 0.2227], ["Si", 0.814, 0.2742, 0.4091], ["O", 0.2639, 0.6521, 0.6146], ["Si", 0.6154, 0.9504, 0.7023], ["Ta", 0.6868, 0.3506, 0.6248], ["Ta", 0.4901, 0.9684, 0.9394], ["O", 0.4399, 0.2787, 0.1213], ["O", 0.2541, 0.0859, 0.4453], ["Si", 0.8295, 0.6869, 0.5131], ["O", 0.3984, 0.8262, 0.5281], ["O", 0.5349, 0.5188, 0.9185], ["Ta", 0.0151, 0.4169, 0.8679], ["Ta", 0.9474, 0.7939, 0.8003], ["Si", 0.7052, 0.7153, 0.7132], ["Ta", 0.9681, 0.4477, 0.5621], ["O", 0.3047, 0.3893, 0.2521], ["O", 0.5196, 0.3773, 0.2997], ["O", 0.4525, 0.3178, 0.8801], ["O", 0.0791, 0.1548, 0.3308], ["O", 0.5936, 0.8451, 0.4308], ["O", 0.9097, 0.5799, 0.5057], ["O", 0.2107, 0.2963, 0.4292], ["O", 0.3054, 0.5315, 0.4275], ["O", 0.1371, 0.0975, 0.7846], ["O", 0.2539, 0.7426, 0.3601], ["O", 0.6909, 0.8434, 0.6768], ["O", 0.8424, 0.9075, 0.8614], ["O", 0.6207, 0.4659, 0.7253], ["O", 0.6838, 0.3515, 0.9827], ["Ta", 0.0427, 0.0641, 0.6657], ["O", 0.7784, 0.1664, 0.9472], ["O", 0.6142, 0.7583, 0.2085], ["O", 0.42, 0.8384, 0.145], ["O", 0.8237, 0.6986, 0.7766], ["O", 0.5947, 0.9123, 0.0405], ["O", 0.5433, 0.7112, 0.007], ["O", 0.0254, 0.804, 0.372], ["O", 0.0278, 0.4355, 0.7161], ["O", 0.0174, 0.9154, 0.7321], ["O", 0.0147, 0.9781, 0.5254], ["O", 0.0586, 0.676, 0.1297], ["O", 0.8763, 0.29, 0.1081], ["O", 0.449, 0.0008, 0.3995], ["O", 0.0725, 0.1792, 0.0993], ["Si", 0.4142, 0.3127, 0.2515], ["Ta", 0.5923, 0.3832, 0.8555], ["O", 0.5465, 0.9852, 0.5933], ["O", 0.5248, 0.913, 0.7976], ["O", 0.9243, 0.3378, 0.462], ["O", 0.7249, 0.6547, 0.5939], ["Si", 0.494, 0.9131, 0.4906], ["O", 0.1232, 0.5763, 0.308], ["Si", 0.622, 0.4253, 0.3706], ["Si", 0.172, 0.7347, 0.6689], ["Ta", 0.3388, 0.6815, 0.4741], ["Si", 0.5205, 0.647, 0.8911], ["O", 0.908, 0.7882, 0.5577], ["O", 0.0929, 0.1729, 0.5619], ["O", 0.1907, 0.8322, 0.176], ["O", 0.7359, 0.3605, 0.3415], ["Si", 0.0848, 0.6699, 0.9997], ["O", 0.0576, 0.6927, 0.7293], ["O", 0.6957, 0.0421, 0.7569], ["Ta", 0.1957, 0.4383, 0.3614], ["Ta", 0.4128, 0.2075, 0.9866], ["O", 0.0652, 0.3682, 0.2623]]}, "structure_after_r2scan": {"lattice_angstrom": [[12.239, -0.117, -0.099], [-0.117, 12.291, -0.121], [-0.099, -0.121, 11.78]], "sites_fractional": [["Si", 0.3477, 0.0821, 0.3598], ["O", 0.9055, 0.1107, 0.7095], ["O", 0.8265, 0.4183, 0.6424], ["Si", 0.8115, 0.2948, 0.99], ["O", 0.3997, 0.198, 0.3254], ["O", 0.8816, 0.3662, 0.895], ["O", 0.3983, 0.0491, 0.054], ["O", 0.6508, 0.2707, 0.754], ["O", 0.4878, 0.6553, 0.4433], ["O", 0.01, 0.7576, 0.9367], ["O", 0.2927, 0.0241, 0.2461], ["O", 0.9751, 0.0792, 0.9233], ["O", 0.2366, 0.8033, 0.7666], ["O", 0.6073, 0.6803, 0.7963], ["Ta", 0.8352, 0.0596, 0.8427], ["Si", 0.0207, 0.8428, 0.4988], ["O", 0.0965, 0.2928, 0.9019], ["O", 0.1334, 0.8036, 0.5581], ["Si", 0.3008, 0.7628, 0.8775], ["Ta", 0.6173, 0.7051, 0.3672], ["O", 0.8634, 0.2016, 0.3081], ["Si", 0.5334, 0.7996, 0.1125], ["Ta", 0.1191, 0.1294, 0.9517], ["O", 0.0989, 0.4748, 0.4929], ["O", 0.3506, 0.8735, 0.9437], ["O", 0.2163, 0.7024, 0.9624], ["O", 0.6395, 0.5522, 0.3401], ["Ta", 0.1251, 0.7203, 0.2697], ["O", 0.5257, 0.1076, 0.9109], ["O", 0.7714, 0.7248, 0.3943], ["O", 0.0652, 0.5446, 0.9398], ["O", 0.6022, 0.4102, 0.5061], ["Ta", 0.2861, 0.9348, 0.1176], ["Si", 0.1513, 0.1839, 0.4438], ["O", 0.1832, 0.0035, 0.0177], ["O", 0.2741, 0.1922, 0.9442], ["O", 0.3973, 0.6802, 0.8454], ["O", 0.7461, 0.2431, 0.5143], ["Ta", 0.9947, 0.2442, 0.2209], ["Si", 0.81, 0.2808, 0.401], ["O", 0.2588, 0.6521, 0.6148], ["Si", 0.6141, 0.9457, 0.7092], ["Ta", 0.6916, 0.352, 0.6255], ["Ta", 0.4912, 0.9652, 0.9496], ["O", 0.4371, 0.273, 0.1238], ["O", 0.2507, 0.0972, 0.4495], ["Si", 0.8281, 0.6893, 0.5115], ["O", 0.392, 0.8277, 0.5302], ["O", 0.5305, 0.5195, 0.9172], ["Ta", 0.0229, 0.4118, 0.8634], ["Ta", 0.95, 0.7962, 0.7976], ["Si", 0.7044, 0.7167, 0.7153], ["Ta", 0.9651, 0.4555, 0.5575], ["O", 0.3012, 0.3804, 0.2543], ["O", 0.5139, 0.3794, 0.3011], ["O", 0.4621, 0.3108, 0.882], ["O", 0.0761, 0.1614, 0.3316], ["O", 0.5818, 0.8462, 0.4295], ["O", 0.9035, 0.5839, 0.5028], ["O", 0.2047, 0.3042, 0.4396], ["O", 0.3057, 0.5316, 0.4281], ["O", 0.1353, 0.0949, 0.7818], ["O", 0.2609, 0.7363, 0.3565], ["O", 0.6862, 0.841, 0.6801], ["O", 0.8504, 0.9087, 0.8626], ["O", 0.6271, 0.4661, 0.7279], ["O", 0.6945, 0.3577, 0.9815], ["Ta", 0.0408, 0.0597, 0.6603], ["O", 0.7842, 0.1711, 0.9426], ["O", 0.5986, 0.7483, 0.2168], ["O", 0.4149, 0.842, 0.15], ["O", 0.8237, 0.7041, 0.776], ["O", 0.5917, 0.9086, 0.0545], ["O", 0.5346, 0.7121, 0.0096], ["O", 0.0269, 0.7931, 0.3677], ["O", 0.0313, 0.4282, 0.7088], ["O", 0.0209, 0.913, 0.7281], ["O", 0.0187, 0.9721, 0.5161], ["O", 0.0644, 0.672, 0.1239], ["O", 0.8831, 0.2963, 0.1044], ["O", 0.4399, 0.0046, 0.4092], ["O", 0.0762, 0.1835, 0.0989], ["Si", 0.4103, 0.3096, 0.2552], ["Ta", 0.5953, 0.3867, 0.8587], ["O", 0.5435, 0.9805, 0.6002], ["O", 0.5275, 0.9081, 0.8062], ["O", 0.9189, 0.3492, 0.4522], ["O", 0.7225, 0.659, 0.5906], ["Si", 0.4866, 0.9133, 0.4934], ["O", 0.1334, 0.5734, 0.2985], ["Si", 0.6192, 0.4261, 0.3707], ["Si", 0.1691, 0.7344, 0.6674], ["Ta", 0.3399, 0.6801, 0.4783], ["Si", 0.5182, 0.6459, 0.8903], ["O", 0.9103, 0.7882, 0.5574], ["O", 0.0859, 0.1722, 0.5623], ["O", 0.19, 0.8324, 0.175], ["O", 0.7282, 0.3614, 0.3343], ["Si", 0.0907, 0.6677, 0.9916], ["O", 0.0553, 0.693, 0.7237], ["O", 0.6965, 0.0373, 0.7623], ["Ta", 0.1953, 0.4395, 0.3613], ["Ta", 0.4161, 0.2017, 0.9846], ["O", 0.0662, 0.3698, 0.2618]]}, "run_times": ["r²SCAN and HSE06 on the channel's crystal in our DFT code (8 atoms): 227 s on 16 vCPUs (AMD EPYC).", "melt, quench and vibrations of the glass with PET-MAD, 6 runs (104 atoms): 1,718 to 2,191 s each on 4 vCPUs (AMD EPYC).", "r²SCAN relaxation of the glass in our DFT code, 6 runs (104 atoms): 182 to 539 s each on 16 vCPUs (AMD EPYC, Intel Xeon).", "levels of the glass in our DFT code, once with HSE06 and twice with dielectric-dependent PBE0, 6 runs (104 atoms): 229 to 577 s each on 16 vCPUs (AMD EPYC, Intel Xeon).", "melt and quench of the insulator on the channel with PET-MAD, 10 runs (234 atoms): 808 to 2,080 s each on 16 vCPUs (AMD EPYC).", "r²SCAN relaxation of the stack in our DFT code, 10 runs (234 atoms): 269 to 484 s each on 16 vCPUs (AMD EPYC, Intel Xeon)."]}